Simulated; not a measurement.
{"conductor": "W (bcc)", "boundary": "Σ9 (221)[1-10] symmetric tilt boundary", "disorientation_deg": 38.9, "guest": "Si", "series": ["The resistance that guests add to the Σ9 (221)[1-10] symmetric tilt boundary of W (bcc)", "The resistance that Si adds to conductors' grain boundaries"], "method": "Landauer transmission at zero bias between two semi-infinite perfect crystals, from plane-wave PAW DFT in our DFT code, in r²SCAN, PBEsol, LAK (the meta-GGA of Lebeda, Aschebrock and Kümmel) and PBEsol+SOC (with spin–orbit coupling), all on one structure. The junction's potential comes from a slab of 281 atoms, with about 15 Å or more of each crystal, k-points that span 38 Å or more, a Gaussian smearing of 0.1 eV and no search for lower electronic states. Each crystal's potential comes from a bulk run of its own. The plane waves fade out smoothly around 330 eV in r²SCAN, 330 eV in PBEsol, 570 eV in LAK and 330 eV in PBEsol+SOC. The conductance per area, G, is averaged over the electrons' energies at 300 K, with the atoms at rest, and is summed over 406 inequivalent k-points in r²SCAN, which the program refined. With G₁ and G₂ the perfect crystals' ballistic conductances, the specific resistance is 1/G − (1/G₁ + 1/G₂)/2, a formula that takes the arriving electrons' directions to be randomised. 1 fΩ m² is 10⁻¹⁵ Ω m². Those sizes and methods are of the cell with 1.11 guests per nm². The clean boundary has the same cutoffs, in its own repeat.", "structure_found_by": "The clean boundary is flat, ordered and at 0 K. 2,034 trials on interatomic potentials, ranked by the learned potential PET-MAD, proposed its forms. r²SCAN relaxed the best in a periodic bicrystal, whose boundaries are about 13 Å apart, and this is the lowest that ended soundly, or the simplest that ties with it. It was then set between two perfect crystals at r²SCAN's lattice, which were held at the offset of that bicrystal's grains, and r²SCAN relaxed the 20 Å between them again, in a slab with about 7 Å or more of each. At 1.11 guests per nm², a learned potential proposed the guest's sites, r²SCAN relaxed 10 of them, and the lowest sound one was taken. Every cell was relaxed as a bicrystal with guests at one of its two boundaries, whose grains could part and slide, and then between perfect crystals as the clean one was. The guests are an ordered array, and not a random one. The dilute guest had no moment over 0.1 μB, so no cell has spin.", "tests": "On 15 ordered grain boundaries in 11 conductors, 25 Å of each crystal in the slab changed the resistance by at most 0.5%. Relaxing a region about 10 Å thicker around each of those boundaries changed its resistance by at most 2%. As a second code, SIESTA with TBtrans repeated 200 of our smaller ordered boundaries in PBEsol, on the same structures and by the same formula. Of those, 95 had a guest, and 183 were drawn at random. It gave no result on 2 more. Our DFT code's whole resistance differed from SIESTA's by a median 1.3%, and by at most 20%. In seven null tests, in which the guest was the host's own atom in a shaken supercell, the resistance came within 1.5% of the clean boundary's, and our margin for a real change is twice that. Without the refined run, what the guests add in the main method moved by a median 0.2% of the clean boundary's resistance, and by at most 3%, in 51 cells of 19 cases. A null test at copper's coherent twin was then 3.6% off, so without that run the margin is 7% at a boundary that reflects under a tenth.", "lab_check": "We found no usable measurement of what a known amount of an impurity adds to a boundary's resistance. On elemental metals' clean boundaries this method missed its lab check, as in earlier studies, since real polycrystals resisted up to several times as much.", "the_dilute_site": {"about": "In r²SCAN, PBEsol and RPBE, on r²SCAN's structures, scaled to each method's lattice, at a fixed length and at 0 K. A negative energy favours the boundary over the guest's lowest site in the bulk. In 20 tests, twice the area moved such an energy by about 0.04 eV on average (3 to 6% of the mean size), and by 0.2 eV at most. The lab check above isn't of these energies.", "sort": "in place of W", "distance_from_the_boundary's_plane_A": 2.33, "segregation_energy_eV": {"r²SCAN": -2.1, "PBEsol": -1.96, "RPBE": -1.97}}, "by_coverage": [{"guests_per_nm2": 1.11, "guests'_spacing_along_their_rows_and_between_those_A": [7.1, 12.7], "doubts": ["Some of these results are doubtful; see the notes after them."], "results": {"r²SCAN": {"specific_resistance_fOhm_m2": 1.98, "conductance_per_fOhm_m2": 0.3145, "perfect_crystal's_ballistic_conductance_per_fOhm_m2": 0.832, "percent_of_channels_reflected": 62.2, "program's_estimate_of_the_k_sum's_error_in_the_conductance_percent": 0.7}, "PBEsol": {"specific_resistance_fOhm_m2": 1.78, "conductance_per_fOhm_m2": 0.3487, "perfect_crystal's_ballistic_conductance_per_fOhm_m2": 0.917, "percent_of_channels_reflected": 62.0, "program's_estimate_of_the_k_sum's_error_in_the_conductance_percent": 0.8}, "LAK": {"specific_resistance_fOhm_m2": 2.33, "conductance_per_fOhm_m2": 0.2696, "perfect_crystal's_ballistic_conductance_per_fOhm_m2": 0.724, "percent_of_channels_reflected": 62.8, "program's_estimate_of_the_k_sum's_error_in_the_conductance_percent": 0.8}, "PBEsol+SOC": {"specific_resistance_fOhm_m2": 2.08, "conductance_per_fOhm_m2": 0.2972, "perfect_crystal's_ballistic_conductance_per_fOhm_m2": 0.779, "percent_of_channels_reflected": 61.9, "program's_estimate_of_the_k_sum's_error_in_the_conductance_percent": 0.7}}, "clean_boundary's_specific_resistance_fOhm_m2": {"r²SCAN": 1.84, "PBEsol": 1.68, "LAK": 2.17, "PBEsol+SOC": 1.94}, "added_resistance_fOhm_m2": {"r²SCAN": 0.14, "PBEsol": 0.1, "LAK": 0.15, "PBEsol+SOC": 0.14}, "added_as_percent_of_the_clean": {"r²SCAN": 7, "PBEsol": 6, "LAK": 7, "PBEsol+SOC": 7}, "agreement": "All 4 methods with a value have it raise the resistance, by 6% to 7%.", "in_r²SCAN": {"guest's_neighbours_within_1.25_times_its_shortest_bonds_A": {"W": [2.44, 2.45, 2.51, 2.61, 2.64, 2.66, 2.67, 2.82, 2.87]}, "widening_over_the_clean_boundary_A": -0.05, "grains'_slide_from_the_start_A": 0.1, "largest_change_in_a_distance_under_3.5_A_from_the_start_A": 0.04, "guest's_Bader_charge_e": -0.58}, "notes_on_the_results": {"doubts": ["In r²SCAN and PBEsol and LAK and PBEsol+SOC this cell or the clean one lacks the second, refined self-consistent run, so their difference is less sure.", "In the transmission's longer slab r²SCAN leaves a force of 0.15 eV/Å on a relaxed atom."]}}], "the_boundary": {"about": "In r²SCAN, for the clean boundary in the periodic bicrystal. A bond joins atoms within 3.83 Å. An atom is disturbed if its neighbours lie, as a root mean square, over a tenth of the shortest bond from their places in either grain.", "lattice_constants_A": [3.169, 3.169, 3.169], "energy_J_m2": 2.921, "excess_volume_A3_per_A2": 0.24, "repeat's_area_A2": 90.4, "the_boundary's_plane_is": "no mirror or glide plane", "disturbed_atoms_per_nm2": 36.5, "net_bonds_missing_per_nm2": 7.7, "shortest_distances_A": {"bicrystal": {"W–W": 2.5}, "bulk": {"W–W": 2.74}}}, "structure_at_1.11_guests_per_nm2": {"guest's_place_among_the_atoms_between_counted_from_0": 45, "repeat_in_the_plane_A": [[11.2041, -6.7224, 0.0], [2.2408, 6.7224, 0.0]], "lower_crystal": {"fills_the_heights_below_A": 3.192, "vectors_A": [[-4.4816, 0.0, 0.0], [-2.2408, -6.7224, 0.0], [-2.2408, -1.4939, 0.5282]], "atoms_A": [["W", 7.942, -0.002, 6.625]]}, "atoms_between_A": [["W", 5.701, 2.238, 3.448], ["W", 1.215, 2.241, 3.464], ["W", 7.945, -4.488, 3.463], ["W", 3.457, 0.749, 3.985], ["W", 10.182, -5.972, 3.996], ["W", 7.944, 0.744, 3.986], ["W", 3.456, 5.981, 4.507], ["W", 10.186, -0.751, 4.519], ["W", 5.702, -0.75, 4.504], ["W", 12.421, -2.234, 5.053], ["W", 7.948, -2.245, 5.046], ["W", 5.7, 4.486, 5.034], ["W", 10.182, -3.731, 5.583], ["W", 7.946, 2.985, 5.559], ["W", 3.456, 3.0, 5.56], ["W", 10.186, 1.495, 6.113], ["W", 5.701, 1.507, 6.066], ["W", 1.216, 1.508, 6.115], ["W", 3.455, 0.006, 6.604], ["W", 7.95, -0.013, 6.612], ["W", 12.422, 0.005, 6.637], ["W", 5.704, -1.513, 7.133], ["W", 3.468, 5.242, 7.151], ["W", 10.176, -1.497, 7.178], ["W", 5.706, 3.74, 7.668], ["W", 12.418, -2.986, 7.712], ["W", 7.938, -3.012, 7.716], ["W", 7.948, 2.232, 8.19], ["W", 3.457, 2.258, 8.208], ["W", 10.18, -4.479, 8.238], ["W", 5.697, 0.77, 8.607], ["W", 1.237, 0.782, 8.743], ["W", 10.178, 0.748, 8.753], ["W", 3.517, -0.744, 9.261], ["W", 7.908, -0.799, 9.264], ["W", 12.418, -0.763, 9.285], ["W", 3.469, 4.525, 9.705], ["W", 5.689, -2.288, 9.793], ["W", 10.166, -2.287, 9.808], ["W", 5.708, 3.004, 10.358], ["W", 1.25, 2.995, 10.483], ["W", 7.89, -3.773, 10.544], ["W", 7.867, 1.444, 10.729], ["W", 3.539, 1.544, 10.798], ["W", 10.2, -5.251, 10.809], ["Si", 5.686, -0.038, 10.915], ["W", 1.4, -0.053, 11.327], ["W", 10.081, -0.152, 11.342], ["W", 7.729, -1.308, 12.042], ["W", 12.432, -1.25, 12.054], ["W", 3.692, -1.216, 12.12], ["W", 3.525, 3.975, 12.213], ["W", 10.158, -3.052, 12.448], ["W", 5.477, -3.216, 12.47], ["W", 5.898, 1.037, 13.091], ["W", 11.539, -5.438, 13.23], ["W", 11.227, 1.301, 13.24], ["W", 8.638, 1.229, 13.254], ["W", 3.189, 1.862, 13.518], ["W", 7.779, -3.096, 13.973], ["W", 5.496, 3.562, 14.016], ["W", 12.391, -3.058, 14.02], ["W", 10.055, -1.348, 14.397], ["W", 3.349, 5.167, 14.551], ["W", 5.535, -1.583, 14.557], ["W", 3.333, -0.188, 15.086], ["W", 7.715, -0.222, 15.149], ["W", 12.35, -0.19, 15.16], ["W", 5.511, 1.352, 15.673], ["W", 10.027, 1.358, 15.679], ["W", 1.121, 1.361, 15.728], ["W", 10.051, -3.872, 15.969], ["W", 7.78, 2.822, 16.044], ["W", 3.324, 2.854, 16.156], ["W", 7.813, -2.41, 16.667], ["W", 12.268, -2.389, 16.689], ["W", 5.569, 4.331, 16.692], ["W", 10.033, -0.911, 17.188], ["W", 5.549, -0.916, 17.213], ["W", 3.334, 5.813, 17.221], ["W", 7.794, 0.609, 17.742], ["W", 12.279, 0.62, 17.746], ["W", 3.322, 0.591, 17.756], ["W", 7.801, -4.622, 18.252], ["W", 5.557, 2.086, 18.268], ["W", 1.075, 2.101, 18.271], ["W", 10.041, -3.141, 18.758], ["W", 5.559, -3.145, 18.767], ["W", 3.316, 3.583, 18.798], ["W", 7.798, -1.646, 19.305], ["W", 12.277, -1.641, 19.314], ["W", 3.321, -1.651, 19.322], ["W", 10.039, -0.149, 19.838], ["W", 5.562, -0.154, 19.852], ["W", 1.073, -0.148, 19.851], ["W", 3.316, 1.345, 20.376], ["W", 7.803, 1.346, 20.368], ["W", 10.038, -5.369, 20.365], ["W", 5.561, 2.84, 20.905], ["W", 7.799, -3.881, 20.894], ["W", 1.073, 2.843, 20.906], ["W", 5.561, -2.393, 21.429], ["W", 10.037, -2.389, 21.423], ["W", 3.316, 4.332, 21.434], ["W", 7.801, -0.898, 21.954], ["W", 12.278, -0.895, 21.958], ["W", 3.317, -0.897, 21.962], ["W", 10.04, 0.597, 22.479], ["W", 1.074, 0.597, 22.486], ["W", 5.559, 0.596, 22.483], ["W", 10.037, -4.635, 23.007], ["W", 3.318, 2.085, 23.013], ["W", 7.8, 2.085, 23.008]], "upper_crystal": {"fills_the_heights_above_A": 23.277, "vectors_A": [[4.4816, 0.0, 0.0], [2.2408, 6.7224, 0.0], [2.2408, 1.4939, 0.5282]], "atoms_A": [["W", 1.076, -0.155, 19.844]]}}, "run_times": ["r²SCAN relaxation between two leads, in our DFT code (191 atoms): 28 s on one H200.", "r²SCAN relaxation of a bicrystal and its third vector, in our DFT code, 2 runs (148 atoms): 295 to 316 s each on 32 vCPUs (AMD EPYC 9755).", "r²SCAN relaxation between two leads, in our DFT code (191 atoms): 644 s on 32 vCPUs (AMD EPYC 9755).", "r²SCAN transmission in our DFT code (281 atoms): 517 s on one H100.", "PBEsol transmission in our DFT code, 2 runs (281 atoms): 451 to 458 s each on one H100.", "LAK transmission in our DFT code, 2 runs (281 atoms): 589 to 614 s each on one H100.", "PBEsol+SOC transmission in our DFT code, 2 runs (281 atoms): 3,317 to 3,342 s each on one H100.", "r²SCAN transmission in our DFT code (281 atoms): 6,330 s on 32 vCPUs (AMD EPYC).", "LAK transmission in our DFT code, in which at least one calculation stopped for want of memory (281 atoms): 864 s on 32 vCPUs (AMD EPYC)."]}